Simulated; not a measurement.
{"formula": "Rb2As3", "space_group": "Fmmm", "property": "effective masses", "method": {"name": "r²SCAN+rVV10 without spin–orbit coupling or phonons, as the bare bands' conductivity masses, averaged over each edge's carriers at 300 K", "program": "The DFT code and BoltzTraP2 26.3.1", "known_error": "In our tests against HSE06 with spin–orbit coupling, r²SCAN's mean masses were 8% off for the electrons of 12 semiconductors and 13% off for the holes of nine, which were mostly too light."}, "notes": ["A carrier's mass is the harmonic mean over directions.", "The distance to the next band is the least at one k-point, among the states within 0.1 eV of the edge.", "Coordinates of k are in the reciprocal axes of the conventional cell."], "caution": "The crystal's structure or ground state is in some doubt; see the notes after the results.", "values": {"electron_mass_mₑ": 0.77, "electron_masses_by_direction_mₑ": {"along c": 0.46, "along a": 1.0, "along b": 1.3}, "electron_density_of_states_mass_mₑ": 1.3, "effective_density_of_conduction_states_at_300_K_per_cm3": 3.6e+19, "conduction_bottom_at": "near k = (0.18, 1, 0)", "distance_to_the_next_conduction_band_eV": 0.13, "hole_mass_mₑ": 0.64, "hole_masses_by_direction_mₑ": {"along b": 0.39, "along a": 0.72, "along c": 1.4}, "hole_density_of_states_mass_mₑ": 0.67, "effective_density_of_valence_states_at_300_K_per_cm3": 1.4e+19, "valence_top_at": "zone-boundary point k = (0, 1, 0)", "distance_to_the_next_valence_band_eV": 0.74}, "structure": {"cell": {"a": 9.049, "b": 10.098, "c": 15.087}, "sites": [["Rb", "8f", 0.25, 0.25, 0.25], ["Rb", "8h", 0, 0.2364, 0], ["As", "8i", 0, 0, 0.341], ["As", "16n", 0.2282, 0, 0.4209]], "relaxed_in": "r²SCAN+rVV10", "starting_structure": "a calculated one from the Materials Project"}, "ground_state": {"method": "r²SCAN+rVV10", "program": "dft", "energy_above_hull_meV_per_atom": 0, "magnetic_order": "none"}, "notes_on_the_results": {"notes": ["The remaining notes are on the crystal's structure and ground state.", "At its size, the gap in r²SCAN+rVV10 is typically 20 to 40% too narrow, by our tests, and can be under half the real one."]}, "run_times": {"this_property": ["r²SCAN+rVV10 single point with band energies, 6 runs (10 atoms, 75 k-points): from 7 s (bands at 33 k-points) to 17 s (bands at 320 k-points) on 16 vCPUs (AMD EPYC), summing to 79 s.", "r²SCAN+rVV10 single point with band energies (10 atoms, 75 k-points, bands at 1 k-point): 11 s on 4 vCPUs (AMD EPYC).", "BoltzTraP2, band interpolation and Boltzmann transport (10 atoms, 4 bands, 679 irreducible k-points): 16 s on 4 vCPUs (AMD EPYC).", "Together these used 23 vCPU-minutes."]}}